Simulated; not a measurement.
{"subject": "a clean grain boundary", "material": "Rh (fcc)", "boundary": "Σ5 (670)/(9-20)[001] asymmetric tilt boundary", "method": "Plane-wave PAW DFT in our DFT code, at 0 K, without vibrations or spin–orbit coupling. The cell is a periodic bicrystal of 139 atoms, with two equivalent boundaries about 15 Å apart. r²SCAN relaxed its atoms (to 0.01 eV/Å, from a shaken start in place of the program's test for saddles) and its third vector, with the other two held at r²SCAN's bulk lattice. The boundary's energy is the bicrystal's excess over the perfect crystal, on the same k-points in the plane. The work of separation is the energy to part one boundary into two faces in the same repeat, so it has no plastic work and no larger reconstruction. The faces are as the cut leaves them, and may keep part of the boundary. r²SCAN relaxed the faces on a coarser mesh, and their energy is on the bicrystal's. The values in PBEsol and RPBE are single points on r²SCAN's structures, scaled evenly to each method's own bulk volume. The bicrystal's mesh has 56 k-points, a Gaussian smearing of 0.15 eV is extrapolated to none, and the smooth cutoff's middle is 450 eV in r²SCAN, 450 eV in PBEsol and 450 eV in RPBE. The search for lower electronic states was on for these energies.", "search": "Potentials only proposed the structures. 742 trials, many with annealing, varied the grains' slide and the boundary's number of atoms, in one coincidence cell alone. Most ran on the learned potential NEP89, and the learned potential PET-MAD ranked the best. The first two searches, which were independent, ended on the same energy. r²SCAN relaxed 3 candidates, and this is the lowest that ended soundly, or the simplest within 0.003 J/m² plus 0.7% of it. The cut is the weakest that the potential found among 104 flat and wavy ones, with the two weakest compared in r²SCAN.", "lab_check": "This sort missed its lab check, of clean boundaries in metals. The median of three of our higher-energy boundaries stood for a polycrystal. The energies were measured hot, and ours are at 0 K. Works of separation are unchecked.", "our_tests": "These are of samples from all our crystals. Of 62 boundaries searched again, about three times as long and from other seeds, 4 fell by 3 to 5% in energy and no other by over 1%. In 30, grains 1.7 times as thick changed the energy by 1.3% on average (at most 6.5%), and the excess volume by 0.03 Å (10% of its mean). Relaxing 13 again, with no symmetry and the program's own tolerances and test for saddles, left 12 within 0.5%, while one grain of the other transformed. On six, VASP's r²SCAN was within 3% of our DFT code's in the work of separation, and in the energy within 4%, or 0.003 J/m² for a twin of 0.02.", "geometry": {"disorientation_deg": 36.9, "lower_grain's_directions": {"x": "[001]", "y": "[7-60]"}, "r²SCAN_lattice_constants_A": [3.801, 3.801, 3.801], "in_series": ["the misorientation of the (310) twin, on other planes through [001], at 31.0° (the plane's inclination to (310))"]}, "boundary_energy_J_m2": {"r²SCAN": 1.593, "PBEsol": 1.774, "RPBE": 1.438}, "work_of_separation_J_m2": {"r²SCAN": 3.88, "PBEsol": 4.19, "RPBE": 3.04}, "agreement": "The methods agree on the sign of the boundary's energy, and span 21% of r²SCAN's value. The methods agree on the sign of the work of separation, and span 30% of r²SCAN's value.", "r²SCAN_plain_faces": {"about": "r²SCAN relaxed the perfect crystal's slab, 14 Å thick or more and in its smallest repeat, at the flat cut on this plane that the potential found weakest. Where the grains' planes differ, it's the mean of their two slabs. The work to those faces is the work of that cleaving less the boundary's energy.", "work_of_cleaving_the_perfect_crystal_J_m2": 5.47, "work_of_separation_to_those_faces_J_m2": 3.87}, "r²SCAN_form": {"about": "A bond joins atoms within 3.24 Å. An atom is disturbed if its nearest shells, of twelve or more atoms, lie, as a root mean square, over a tenth of the shortest bond from their places in either grain. A hole's radius is the distance from its middle to the nearest nucleus. Counts are for one boundary.", "excess_volume_A3_per_A2": 0.38, "repeat_in_coincidence_cells": 1, "repeat's_area_A2": 66.6, "the_boundary's_plane_is": "no mirror or glide plane", "disturbed_atoms_per_nm2": 34.5, "net_bonds_missing_per_nm2": 24.0, "bonds_cut_in_separation_per_nm2": 46.6, "shortest_distances_A": {"bicrystal": {"Rh–Rh": 2.39}, "bulk": {"Rh–Rh": 2.69}}, "roomiest_hole's_radius_A": {"bicrystal": 2.2, "bulk": 1.9}}, "r²SCAN_sites": {"about": "The 12 most disturbed of the boundary's unlike sites, and then the bulk's.", "columns": ["element", "height_over_the_boundary_A", "in_each_repeat", "bonds", "shortest_bond_A", "mean_bond_A", "voronoi_volume_A3", "bader_charge_e"], "rows": [["Rh", -1.5, 1, 11, 2.56, 2.73, 14.8, -0.05], ["Rh", 0.99, 1, 10, 2.44, 2.69, 14.8, -0.05], ["Rh", -0.44, 1, 12, 2.64, 2.8, 15.9, -0.02], ["Rh", 0.61, 1, 12, 2.63, 2.8, 15.8, -0.02], ["Rh", 0.15, 1, 10, 2.4, 2.63, 13.7, -0.02], ["Rh", -0.88, 1, 10, 2.39, 2.63, 13.8, -0.01], ["Rh", -1.92, 1, 10, 2.4, 2.62, 13.7, -0.02], ["Rh", 0.35, 1, 10, 2.66, 2.79, 17.0, 0.03], ["Rh", 1.66, 1, 11, 2.61, 2.74, 15.4, -0.03], ["Rh", 0.27, 1, 10, 2.4, 2.65, 14.5, 0.0], ["Rh", 1.29, 1, 10, 2.39, 2.65, 14.5, 0.0], ["Rh", 0.45, 1, 10, 2.67, 2.71, 16.0, 0.02], ["Rh", "bulk", null, 12, 2.69, 2.69, 13.7, 0.0]]}, "r²SCAN_other_forms": [{"repeat_in_coincidence_cells": 1, "boundary_energy_J_m2": 1.604, "excess_volume_A3_per_A2": 0.37}, {"repeat_in_coincidence_cells": 1, "boundary_energy_J_m2": 1.653, "excess_volume_A3_per_A2": 0.34}], "r²SCAN_structure": {"about": "The relaxed bicrystal, in Cartesian Å. One boundary lies at z = 14.70, and the other at about 0.", "cell": [[3.801, 0.0, 0.0], [1.9, 17.52, 0.0], [1.9, 3.105, 29.407]], "atoms": ["Rh 1.90 3.73 0.14", "Rh 3.80 15.71 0.53", "Rh 1.90 0.77 0.59", "Rh 3.80 12.94 0.77", "Rh 3.80 10.33 1.04", "Rh 3.80 7.68 1.20", "Rh 3.80 2.31 1.61", "Rh 3.80 4.87 1.62", "Rh 5.70 17.11 1.86", "Rh 1.90 14.43 2.07", "Rh 1.90 11.73 2.21", "Rh 1.90 9.06 2.41", "Rh 1.90 6.43 2.66", "Rh 1.90 3.72 2.91", "Rh 1.90 1.05 3.13", "Rh 3.80 15.87 3.27", "Rh 3.80 13.18 3.47", "Rh 3.80 10.50 3.70", "Rh 3.80 7.84 3.89", "Rh 3.80 5.18 4.17", "Rh 3.80 2.48 4.33", "Rh 5.70 17.32 4.53", "Rh 1.90 14.63 4.74", "Rh 1.90 11.95 4.90", "Rh 1.90 9.27 5.13", "Rh 1.90 6.60 5.36", "Rh 1.90 3.92 5.59", "Rh 1.90 1.23 5.80", "Rh 3.80 16.07 5.94", "Rh 3.80 13.39 6.15", "Rh 3.80 10.71 6.38", "Rh 3.80 8.04 6.59", "Rh 3.80 5.36 6.83", "Rh 3.80 2.68 7.00", "Rh 5.70 17.52 7.20", "Rh 5.70 14.84 7.41", "Rh 1.90 12.16 7.58", "Rh 1.90 9.48 7.82", "Rh 1.90 6.81 8.03", "Rh 1.90 4.13 8.26", "Rh 1.90 1.45 8.47", "Rh 3.80 16.29 8.61", "Rh 3.80 13.60 8.82", "Rh 3.80 10.92 9.04", "Rh 3.80 8.25 9.27", "Rh 3.80 5.57 9.51", "Rh 3.80 2.89 9.67", "Rh 5.70 17.72 9.87", "Rh 5.70 15.04 10.07", "Rh 1.90 12.34 10.23", "Rh 1.90 9.68 10.52", "Rh 1.90 7.02 10.71", "Rh 1.90 4.34 10.94", "Rh 1.90 1.65 11.14", "Rh 3.80 16.47 11.27", "Rh 3.80 13.80 11.50", "Rh 3.80 11.09 11.75", "Rh 3.80 8.46 12.00", "Rh 3.80 5.79 12.20", "Rh 3.80 3.09 12.33", "Rh 5.70 17.93 12.55", "Rh 5.70 12.65 12.78", "Rh 5.70 15.21 12.80", "Rh 1.90 9.84 13.20", "Rh 1.90 7.19 13.37", "Rh 1.90 4.58 13.64", "Rh 3.80 16.75 13.82", "Rh 1.90 1.81 13.87", "Rh 3.80 13.79 14.27", "Rh 3.80 3.40 14.85", "Rh 5.70 11.68 14.98", "Rh 3.80 6.06 15.06", "Rh 3.80 9.81 15.16", "Rh 5.70 17.85 15.31", "Rh 1.90 7.93 15.69", "Rh 3.80 15.78 16.00", "Rh 5.70 13.98 16.22", "Rh 1.90 4.35 16.36", "Rh 3.80 12.09 16.68", "Rh 3.80 2.35 17.00", "Rh 5.70 10.17 17.07", "Rh 3.80 18.08 17.25", "Rh 3.80 8.33 17.43", "Rh 5.70 16.21 17.73", "Rh 1.90 6.50 17.84", "Rh 3.80 14.30 18.15", "Rh 3.80 4.68 18.23", "Rh 5.70 12.47 18.51", "Rh 1.90 2.80 18.74", "Rh 3.80 10.61 18.92", "Rh 5.70 18.43 19.18", "Rh 5.70 8.75 19.32", "Rh 3.80 16.59 19.54", "Rh 3.80 6.91 19.70", "Rh 5.70 14.73 19.98", "Rh 1.90 5.07 20.12", "Rh 3.80 12.86 20.40", "Rh 3.80 3.21 20.53", "Rh 5.70 11.04 20.77", "Rh 3.80 18.85 21.00", "Rh 3.80 9.19 21.17", "Rh 5.70 16.99 21.42", "Rh 5.70 7.32 21.56", "Rh 3.80 15.16 21.82", "Rh 3.80 5.47 22.00", "Rh 5.70 13.31 22.25", "Rh 1.90 3.63 22.39", "Rh 3.80 11.44 22.65", "Rh 5.70 19.29 22.81", "Rh 5.70 9.59 23.04", "Rh 3.80 17.41 23.28", "Rh 3.80 7.76 23.42", "Rh 5.70 15.56 23.69", "Rh 5.70 5.89 23.84", "Rh 3.80 13.71 24.11", "Rh 3.80 4.03 24.27", "Rh 5.70 11.88 24.49", "Rh 3.80 19.71 24.63", "Rh 3.80 10.01 24.89", "Rh 5.70 17.83 25.07", "Rh 5.70 8.16 25.31", "Rh 3.80 15.95 25.59", "Rh 3.80 6.33 25.67", "Rh 5.70 14.13 25.97", "Rh 1.90 4.42 26.09", "Rh 3.80 12.29 26.38", "Rh 5.70 20.06 26.56", "Rh 5.70 10.46 26.74", "Rh 3.80 18.27 26.81", "Rh 3.80 8.54 27.14", "Rh 5.70 16.28 27.45", "Rh 5.70 6.64 27.59", "Rh 3.80 4.85 27.82", "Rh 5.70 12.69 28.13", "Rh 3.80 20.29 28.50", "Rh 3.80 10.81 28.66", "Rh 3.80 14.57 28.76", "Rh 5.70 8.94 28.84", "Rh 3.80 17.22 28.96"]}, "notes_on_the_results": {"doubts": ["In r²SCAN the cleaved cell is spin-polarised."]}, "run_times": ["search for the boundary's low forms, on the learned potential NEP89 (in LAMMPS) and the learned potential PET-MAD, 2 runs: 536 s each on 16 vCPUs (AMD EPYC).", "r²SCAN relaxation of the bulk, in our DFT code (1 atoms): 15 s on 16 vCPUs (AMD EPYC).", "r²SCAN relaxation of one form of the boundary, with single points of it and of the perfect crystal, in our DFT code, 3 runs (139 atoms): 366 to 903 s each on 32 vCPUs (AMD EPYC, Intel Xeon).", "r²SCAN single points of the bicrystal and the perfect crystal, in our DFT code (139 atoms): 6,402 s on 32 vCPUs (Intel Xeon).", "search for the weakest cut, on the learned potential PET-MAD (139 atoms): 176 s on 16 vCPUs (AMD EPYC).", "r²SCAN relaxation and single point of the cleaved cell, in our DFT code, 4 runs (68 to 139 atoms): 165 to 1,305 s each on one H100.", "PBEsol relaxation of the bulk, in our DFT code (1 atoms): 12 s on 16 vCPUs (AMD EPYC).", "PBEsol single points of the bicrystal and the perfect crystal, in our DFT code (139 atoms): 143 s on one H100.", "PBEsol single point of the cleaved cell, in our DFT code (139 atoms): 78 s on one H100.", "RPBE relaxation of the bulk, in our DFT code (1 atoms): 13 s on 16 vCPUs (AMD EPYC).", "RPBE single points of the bicrystal and the perfect crystal, in our DFT code (139 atoms): 164 s on one H100.", "RPBE single point of the cleaved cell, in our DFT code (139 atoms): 94 s on one H100.", "r²SCAN single points of the bicrystal and the perfect crystal, in our DFT code, 2 runs (139 atoms): 197 to 203 s each on one H100.", "search for the perfect crystal's weakest flat cut, on the learned potential PET-MAD (68 atoms): 72 s on 8 vCPUs (AMD EPYC)."]}